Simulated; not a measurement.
{"formula": "ScMgIn2", "space_group": "P4/mmm", "property": "plasma frequency and Fermi velocity", "method": {"name": "r²SCAN", "program": "The DFT code and BoltzTraP2 26.3.1", "known_error": "In our tests on 28 metals, its plasma frequencies missed the measured ones by 13% in the median and were mostly too high, most of all in the magnets Fe and FeSn, at 1.7 and 2.6 times the measured."}, "notes": ["BoltzTraP2 interpolated the bands from 224 irreducible k-points. The sums over the Fermi surface are at 300 K, without spin–orbit coupling. The plasma frequency is Drude's, unscreened. All electrons are taken to have one mean free path λ, which isn't calculated. Correlations that make electrons heavier are left out."], "values": {"plasma_frequency_eV": 4.95, "rms_fermi_velocity_1e5_m_per_s": 8.12, "resistivity_times_mean_free_path_1e-16_ohm_m2": 16.9, "lowest_plasma_frequency_eV": 4.93, "highest_plasma_frequency_eV": 5.0, "resistivity_times_mean_free_path_along_best_axis_1e-16_ohm_m2": 16.6, "resistivity_times_mean_free_path_along_worst_axis_1e-16_ohm_m2": 17.1}, "structure": {"cell": {"a": 4.485, "c": 4.338}, "sites": [["Sc", "1a", 0, 0, 0], ["Mg", "1c", 0.5, 0.5, 0], ["In", "2e", 0, 0.5, 0.5]], "relaxed_in": "r²SCAN", "starting_structure": "a calculated one from the Alexandria database"}, "ground_state": {"method": "r²SCAN", "program": "dft", "energy_above_hull_meV_per_atom": 0, "magnetic_order": "none"}, "notes_on_the_results": {"notes": ["The plasma frequency is 4.93 eV in the ab plane and 5.00 along c, with a root mean square of 4.95. On their own k-mesh, these sums have 0.31 states per eV and atom at the Fermi level.", "The resistivity times λ is 17.1 × 10⁻¹⁶ Ω m² in the ab plane and 16.6 along c, with a harmonic mean of 16.9."]}, "run_times": {"this_property": ["r²SCAN single point with band energies, 3 runs (4 atoms, 490 k-points): from 9 s (bands at 100 k-points) to 12 s (bands at 320 k-points) on 4 vCPUs (AMD EPYC), summing to 33 s.", "BoltzTraP2, band interpolation and Boltzmann transport, 2 runs (4 atoms, 3 bands): 8 s (224 irreducible k-points) and 9 s (100 irreducible k-points) on 4 vCPUs (AMD EPYC).", "Together these used 3.3 vCPU-minutes."]}}